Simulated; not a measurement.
{"formula": "VO2F", "space_group": "Cc", "property": "spontaneous polarisation and its reversal", "method": {"name": "r²SCAN, by the Berry phase along a path from a relaxed non-polar structure, at 0 K", "program": "The DFT code, with our own scripts for that structure, the path, the branch and the barrier", "known_error": "In our tests on 22 ferroelectric phases, the polarisation at 0 K was typically 28% from the one measured at finite temperature and usually too high, by half or more in all five with barriers under 5 meV per atom. At worst it was 6.6 times the measured one in SrBi₂Ta₂O₉ and 3.5 times in Sn₂P₂S₆, or 1.9 and 2.3 times other published values, which we took up only after seeing those misses. No measurement tests the barrier or the field."}, "notes": ["The polarisation is the change from the reference, a non-polar structure halfway to the reversed crystal, on the one branch that the Berry phase follows over 7 points of a path from there to the crystal, which are interpolated and not relaxed. It is the charge that this route carries, and one that moves other atoms, or turns whole molecules, can give another size or the opposite sign.", "The components add as vectors along the cell's oblique axes, and so aren't projections.", "The reference was relaxed with its symmetry held, and is given with its own axes, origin and order of sites.", "The reference is the top of the path. Another route could be easier.", "The ideal field comes from the path's steepest slope of the energy against the polarisation, with the whole crystal turning over at once. Real crystals switch at far lower fields, by moving the walls between domains, if they don't break down first.", "Of four far references that were found, DFT was given only the two that a learned potential, PET-OMat, chose after relaxing each itself. No value here is the potential's.", "The remaining notes are on the crystal's structure and ground state.", "The gap in r²SCAN is typically 20 to 30% too narrow, by our tests."], "caution": "Some of these results are doubtful; see the notes after them.", "structure": {"cell": {"a": 8.98, "b": 4.993, "c": 5.162, "beta": 122.59}, "sites": [["V", "4a", 0, 0.2336, 0], ["O", "4a", -0.0011, 0.0371, 0.7016], ["O", "4a", 0.2006, 0.3321, 0.1955], ["F", "4a", 0.4137, 0.0355, 0.6915]], "relaxed_in": "r²SCAN", "starting_structure": "a calculated one from the Materials Project"}, "values": {"spontaneous_polarisation_μC_per_cm2": 97.0, "switching_barrier_upper_bound_meV_per_atom": 86.4, "polar_well_depth_upper_bound_meV_per_atom": 86.4, "ideal_switching_field_upper_bound_MV_per_cm": 20.5, "its_components_along_the_axes_μC_per_cm2": {"a": 111, "c": 84.7}, "quanta_between_branches_μC_per_cm2": {"a": 148, "c": 84.8}, "shifts_along_the_polarisation_Å": {"V": 0.6, "O1": 0.53, "O2": 0.23, "F": 0.0}, "reference_band_gap_eV": 0.57, "reference_energy_above_the_crystal_meV_per_atom": 86.4, "reference_structure": {"space_group": "Imma", "cell": {"a": 5.265, "b": 7.132, "c": 5.294}, "sites": [["V", "4e", 0, 0.25, 0.0311], ["O", "4a", 0, 0, 0], ["O", "4c", 0.25, 0.25, 0.25], ["F", "4d", 0.25, 0.25, 0.75]]}}, "ground_state": {"method": "r²SCAN", "program": "dft", "energy_above_hull_meV_per_atom": 3, "magnetic_order": "none"}, "notes_on_the_results": {"notes": ["The shifts of the crystal's sites run from the reference to the crystal, and are measured from the mean of the F atoms. The largest shift in any direction is 0.76 Å, of O.", "The path has a gap at every point that was calculated.", "The search went on to far references, which take a large shear, or a shift of over 1.2 Å for some atom or 0.56 Å as a root mean square. Their paths' values are printed only for comparison, since a real crystal may well not switch by so long a route.", "A far one, in space group C2/c, lies 177 meV per atom above the crystal. Its unrelaxed path's barrier is 580 meV per atom, and it carries 171 μC/cm².", "A far one, in space group C2/c, lies 121 meV per atom above the crystal. It gives no polarisation, since the electrons' state and its Berry phase couldn't be followed smoothly to it."]}, "run_times": {"this_property": ["r²SCAN relaxation, 5 runs (8 atoms): from 7 s (96 k-points, 2 steps) to 29 s (120 k-points, 18 steps) on 4 vCPUs (AMD EPYC), summing to 86 s.", "r²SCAN relaxation, 2 runs (8 atoms): 8 s (192 k-points, 4 steps) and 10 s (384 k-points, 2 steps) on 16 vCPUs (AMD EPYC).", "r²SCAN single point, 2 runs (8 atoms): 6 s (7×7×7 k-mesh) and 6 s (432 k-points) on 4 vCPUs (AMD EPYC).", "r²SCAN single point with band energies, 7 runs (8 atoms): from 7 s (6×6×6 k-mesh, bands at 30 k-points) to 12 s (96 k-points, bands at 150 k-points) on 4 vCPUs (AMD EPYC), summing to 63 s.", "r²SCAN single point with band energies (8 atoms, 240 k-points, bands at 371 k-points): 10 s on 16 vCPUs (AMD EPYC).", "r²SCAN single point with Berry-phase polarisation, 20 runs (8 atoms): from 22 s to 43 s (both of those: 7×7×7 k-mesh) on 4 vCPUs (AMD EPYC), summing to 12 min.", "r²SCAN single point with Berry-phase polarisation, 15 runs (8 atoms, 10×10×10 k-mesh): 16 to 33 s each on 16 vCPUs (AMD EPYC), summing to 6.2 min.", "The learned potential PET-OMat, screening of polarisation-switching paths (8 atoms, 4 paths): 20 s on 4 vCPUs (AMD EPYC).", "Together these used 2.8 vCPU-hours."]}}